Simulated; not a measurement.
{"formula": "Sr3LaCr2Mo2O12", "space_group": "Pm", "property": "piezoelectric response", "method": {"name": "r²SCAN+U (U = 1 eV on Cr and 2.7 eV on Mo), from the Berry phases and stresses of strained cells, the Born charges and the vibrations at Γ, at 0 K", "program": "dft", "known_error": "In our tests of r²SCAN on three crystals like wurtzite, d₃₃ was 2 to 20% from the measured one, and a soft crystal's coefficients, or those whose electrons' and atoms' parts largely cancel, can be much further off; none of those tests was on a magnet."}, "notes": ["The remaining notes are on the crystal's structure and ground state.", "The gap in r²SCAN+U may be too narrow, but a U on Mo or W can also open a gap in a crystal that is really a metal.", "r²SCAN+U can choose the wrong magnetic order, or give one to a crystal that really has none."], "values": {"largest_longitudinal_e_C_per_m2": null, "largest_longitudinal_d_pC_per_N": null, "largest_shear_d_pC_per_N": null, "size_of_hydrostatic_d_pC_per_N": null, "largest_longitudinal_g_mV_m_per_N": null, "largest_thickness_coupling_k2_percent": null, "largest_shear_thickness_coupling_k2_percent": null, "largest_clamped_film_e31f_C_per_m2": null, "largest_harvesting_figure_GPa": null, "e_C_per_m2": null, "d_pC_per_N": null}, "structure": {"cell": {"a": 5.616, "b": 5.566, "c": 7.787, "beta": 90.37}, "sites": [["Sr", "1a", 0, 0, 0], ["Sr", "1a", 0.0051, 0, 0.497], ["Sr", "1b", 0.4949, 0.5, 0.499], ["La", "1b", 0.5036, 0.5, 0.0006], ["Cr", "1a", 0.5002, 0, 0.2483], ["Cr", "1b", 1.0001, 0.5, 0.7491], ["Mo", "1a", 0.4987, 0, 0.7469], ["Mo", "1b", 1.0013, 0.5, 0.2511], ["O", "1a", 0.4535, 0, 0.994], ["O", "1a", 0.5491, 0, 0.5062], ["O", "1b", 0.0713, 0.5, 0.9954], ["O", "1b", 0.9412, 0.5, 0.5038], ["O", "2c", 0.251, 0.2509, 0.7239], ["O", "2c", 0.2564, 0.249, 0.2719], ["O", "2c", 0.7419, 0.2516, 0.2174], ["O", "2c", 0.7448, 0.2557, 0.7851]], "relaxed_in": "r²SCAN+U (U = 1 eV on Cr and 2.7 eV on Mo)", "starting_structure": "a calculated one from the Materials Project"}, "ground_state": {"method": "r²SCAN+U", "program": "dft", "energy_above_hull_meV_per_atom": 15, "magnetic_order": "ferrimagnetic"}, "notes_on_the_results": {"notes": ["No reliable coefficients were found. A vibration at Γ is imaginary, at 51i cm⁻¹, so in r²SCAN+U the crystal would distort, unless zero-point motion or heat holds it. The response to a strain is given only at a minimum. That vibration's kinetic energy is 59% O, 30% Sr and 11% La. Moving the atoms along the vibration at 51i cm⁻¹ would lower the space group to P1."]}, "run_times": {"this_property": ["r²SCAN+U finite-difference Γ-point phonons with their ground state (20 atoms, 96 k-points, spin-polarised): 42 min on 16 vCPUs (Intel Xeon).", "r²SCAN+U single point with Berry-phase polarisation, 73 runs (20 atoms, 245 k-points, spin-polarised): 28 s to 4.2 min each on 16 vCPUs, summing to 1.9 h.", "HSE06 single point (20 atoms, 36 k-points, spin-polarised): 5.9 min on 16 vCPUs (AMD EPYC).", "HSE06 DFPT permittivity and Born charges with their ground state (20 atoms, 36 k-points, further k-points of its own for the field's response, spin-polarised): 17 min on 32 vCPUs (Intel Xeon).", "Together these used 53 vCPU-hours."]}}